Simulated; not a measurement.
{"formula": "Na3Cr3GeSe8", "space_group": "R-3m", "property": "refractive index and optical absorption", "method": {"name": "r²SCAN by independent particles, moved to HSE06's gap, without excitons, local fields, phonons or spin–orbit coupling", "program": "dft", "known_error": "We have no test on magnets, and in our tests on 54 other crystals with direct gaps over 1.2 eV, it missed the refractive index measured below the gap by 3% on average."}, "notes": ["In a magnet one shift for all transitions is crude, and those within an ion's own shell, which colour many such crystals, are missing. Its magnetic order, with its orbitals, has less symmetry than the given structure, and so adds to any difference between polarisations. Domains, or warmth, would average that part out.", "HSE06 can open a false gap in a magnetic chalcogenide, pnictide or intermetallic compound of V, Cr, Fe, Co or Ni that is really a metal, or make a real gap far too wide: in one of our tests three times the measured one.", "The onsets share the error of HSE06's gap. In our tests on 44 magnetic insulators of 3d metals, HSE06 missed the measured gap, mostly an edge of absorption, by 0.7 eV on average, and was usually too wide.", "The remaining notes are on the crystal's structure and ground state.", "r²SCAN can choose the wrong magnetic order, or give one to a crystal that really has none."], "caution": "Some of these results are doubtful; see the notes after them.", "structure": {"cell": {"a": 7.415, "c": 20.76}, "sites": [["Na", "9d", 0.5, 0, 0.5], ["Cr", "9e", 0.5, 0, 0], ["Ge", "3a", 0, 0, 0], ["Se", "6c", 0, 0, 0.2658], ["Se", "18h", 0.1651, 0.8349, 0.5993]], "relaxed_in": "r²SCAN", "starting_structure": "a calculated one from the Alexandria database"}, "values": {"refractive_index_at_long_wavelengths": 2.98, "electronic_permittivity": 8.88, "refractive_index_at_589_nm": 3.68, "refractive_index_at_589_nm_by_polarisation": {"across c": 3.97, "along c": 3.0}, "birefringence_at_long_wavelengths": 0.537, "birefringence_at_589_nm": 1.043, "abbe_number": null, "onset_of_direct_absorption_at_1_per_μm_eV": 0.71, "onset_above_band_gap_eV": 0.08, "onset_of_direct_absorption_at_10_per_μm_eV": 2.16, "direct_absorption_at_589_nm_per_μm": 6.9, "efficiency_of_an_ideal_solar_cell_0.5_μm_thick_by_direct_absorption_percent": 17.0}, "ground_state": {"method": "r²SCAN", "program": "dft", "energy_above_hull_meV_per_atom": 16, "magnetic_order": "antiferromagnetic"}, "notes_on_the_results": {"notes": ["Every transition is moved up by 0.24 eV, which makes the least direct gap 0.63 eV, as in HSE06. That is also its band gap.", "The transition across r²SCAN's least direct gap is weak: its Kane energy 2|p|²/m is 0.21 eV, as a mean over polarisations (0.32 across c and 0.00 along c). The first transition at that point whose mean Kane energy is 1 eV or more lies 1.78 eV higher.", "Some polarisation reaches 1 per μm at 0.66 eV, and at 1.33 eV all of them do, a spread of 0.67 eV. By axis, it is first reached at 0.68 eV across c and 1.33 eV along c. In between, the strongest absorption falls back to 1.8 per μm, at 1.32 eV.", "Up to 8 eV, the mean ε₂, smoothed by 0.1 eV, has peaks of 1.1 at 1.0 eV, 8.8 at 2.9 eV, 7.9 at 4.0 eV and 8.1 at 5.3 eV.", "Light of 589 nm lies above the direct gap, so the index there is the real part of a complex one, which we haven't tested and which can change fast with the wavelength. The mean index rises by 0.1877 from 656 to 486 nm, for an Abbe number of 14.3, which doesn't count, since the crystal absorbs at or near those wavelengths.", "Sunlight (AM1.5G) offers 61.3 mA/cm² above the band gap of 0.63 eV, of which a film 500 nm thick on a mirror, with no reflection at its front, absorbs 52.2. With only the radiative loss of a perfect absorber with that gap, a film's efficiency would be 17.0%.", "The order of its spins splits polarisations that the given structure makes alike, so the spread of the onsets is unsure, and the birefringence may owe something to that order.", "The remaining notes are on the crystal's structure and ground state.", "In its magnetic order, a distortion strains the crystal by up to 0.3% and shifts atoms by up to 0.02 Å, which is averaged out in the structure that is given.", "Without a U, the gap in r²SCAN of a compound with moments on an open d shell can be several times too narrow."]}, "run_times": {"this_property": ["HSE06 single point with band energies, 2 runs (30 atoms, 12 k-points, bands at 6 k-points, spin-polarised): 2.6 to 4.0 min each on 32 vCPUs (Intel Xeon).", "PBEsol+U single point, 6 runs (30 atoms, 6 k-points, spin-polarised): 29 to 42 s each on 4 vCPUs (Intel Xeon), summing to 4.0 min.", "PBEsol+U search for the lowest filling of the orbitals (30 atoms, 6 k-points, spin-polarised, light settings): 85 s on 4 vCPUs (Intel Xeon).", "r²SCAN single point with independent-particle optics (30 atoms, 160 k-points, 365 bands, k·p interpolation between the k-points, spin-polarised): 14 min on 16 vCPUs (Intel Xeon).", "r²SCAN single point with independent-particle optics (30 atoms, 160 k-points, 1 k-point for the optics, 67 empty bands, spin-polarised): 19 min on 16 vCPUs (Intel Xeon).", "Together these used 13 vCPU-hours."]}}